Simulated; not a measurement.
{"formula": "Cs2TeBr6", "space_group": "Fm-3m", "property": "orbital make-up of the electronic states", "method": {"name": "r²SCAN+rVV10, with Löwdin's projections of the states", "program": "our DFT code", "known_error": "In our tests on 61 crystals, our DFT code and VASP agreed within 0.05 eV on a centre and 1 point on a share nine times in ten, but another choice of orbitals often changes a share by 10 to 60% of itself, and typically moves a centre by 0.1 eV, or by 0.3 for an early metal's d and 0.7 for a metal's p."}, "notes": ["Our DFT code projects the states on free atoms' orbitals, made orthogonal by Löwdin's method, and our own script averages over energy, so counts and shares are approximate.", "A shell's centre is the mean energy of the middle 80% of its filled states, over all its element's atoms, and its marks are the means around their 10% and 90% points. Its count includes its share of the bonds, so a formally empty shell has one too.", "Energies are from the valence-band top, and states are counted down to −17 eV. A shell may have gaps between its marks, so its centre is a mean and needn't be a level. Weight in a distant band can pull a mark far out, and the centre too.", "The shares of the highest filled and the lowest empty state are means over any states that are degenerate with them. Those within 0.3 eV can differ, since a flatter band nearby can outweigh that state.", "The rest of the states lies in shells that aren't named, such as most elements' outer s, or in no orbital, as between the atoms. Most metals' empty p shells aren't projected on, so their neighbours' counts and shares take in part of that weight.", "The empty d shell of Cs isn't projected on, so the other atoms' shares take in part of that weight.", "These states are calculated without spin–orbit coupling, which would split Br 4p, Cs 5p and Te 5p.", "The remaining notes are on the crystal's structure and ground state.", "The gap of a halide in r²SCAN+rVV10 is typically 25 to 35% too narrow, by our tests."], "structure": {"cell": {"a": 10.866}, "sites": [["Cs", "8c", 0.25, 0.25, 0.25], ["Te", "4a", 0, 0, 0], ["Br", "24e", 0.2499, 0, 0]], "relaxed_in": "r²SCAN+rVV10", "starting_structure": "a measured one from the Crystallography Open Database"}, "values": {"filled_shells": {"Cs 5p": {"electrons_per_atom": 6.0, "centre_eV": -6.95, "lower_mark_eV": -7.0, "upper_mark_eV": -6.9}, "Te 5s": {"electrons_per_atom": 2.0, "centre_eV": -10.84, "lower_mark_eV": -15.2, "upper_mark_eV": -1.8}, "Te 5p": {"electrons_per_atom": 2.9, "centre_eV": null, "lower_mark_eV": null, "upper_mark_eV": -4.2}, "Br 4p": {"electrons_per_atom": 5.4, "centre_eV": -1.65, "lower_mark_eV": -3.7, "upper_mark_eV": -0.7}}, "shares_within_0.3_eV_of_the_valence_band_top_percent": {"Br 4p": 85, "Te 5s": 14, "the rest": 1}, "shares_within_0.3_eV_of_the_conduction_band_bottom_percent": {"Te 5p": 52, "Br 4p": 40, "the rest": 8}, "shares_of_the_highest_filled_state_percent": {"Br 4p": 85, "Te 5s": 15, "the rest": 1}, "shares_of_the_lowest_empty_state_percent": {"Te 5p": 54, "Br 4p": 37, "the rest": 9}}, "ground_state": {"method": "r²SCAN+rVV10", "program": "our DFT code", "energy_above_hull_meV_per_atom": 0, "magnetic_order": "none"}, "notes_on_the_results": {"notes": ["Part of Te 5p lies far down, among the s bands, which pull its lower mark down to −11.8 eV, and can pull its centre too, which comes out at −4.92 eV, so neither is given as a value.", "The highest energy at which Cs 5p holds most of the states is −6.88 eV, and the next band begins 2.05 eV above that."]}, "run_times": {"this_property": ["Our DFT code, r²SCAN+rVV10 single point with density of states (9 atoms, 4×4×4 k-mesh, 9×9×9 k-mesh for the density of states): 14 s on 16 vCPUs (AMD EPYC)."]}}